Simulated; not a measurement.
{"formula": "LaYS3", "space_group": "Pnma", "property": "refractive index and optical absorption", "method": {"name": "r²SCAN by independent particles, moved to HSE06's gap, without excitons, local fields, phonons or spin–orbit coupling", "program": "dft", "known_error": "In our tests on 54 crystals with direct gaps over 1.2 eV, it missed the refractive index measured below the gap by 3% on average, while Abbe numbers were about a quarter too high, and absorption near the edge was often only half the measured."}, "notes": ["r²SCAN misplaces the f levels of La, so the transitions from or to them are unreliable.", "The onsets share the error of HSE06's gap. In our tests on 150 semiconductors to which it gave 1 to 4 eV, HSE06 missed the measured gap by 0.3 eV on average, and was up to about 1 eV too narrow in ionic ones.", "The remaining notes are on the crystal's structure and ground state.", "The gap in r²SCAN is typically 20 to 30% too narrow, by our tests."], "caution": "Some of these results are doubtful; see the notes after them.", "values": {"refractive_index_at_long_wavelengths": 2.59, "electronic_permittivity": 6.73, "refractive_index_at_589_nm": 2.81, "refractive_index_at_589_nm_by_polarisation": {"along a": 2.79, "along b": 2.8, "along c": 2.84}, "birefringence_at_long_wavelengths": 0.039, "birefringence_at_589_nm": 0.054, "abbe_number": null, "onset_of_direct_absorption_at_1_per_μm_eV": 2.46, "onset_above_band_gap_eV": 0.83, "onset_of_direct_absorption_at_10_per_μm_eV": 3.14, "direct_absorption_at_589_nm_per_μm": 0.73, "efficiency_of_an_ideal_solar_cell_0.5_μm_thick_by_direct_absorption_percent": 11.7}, "structure": {"cell": {"a": 7.493, "b": 4.056, "c": 15.453}, "sites": [["La", "4c", 0.1425, 0.25, 0.1999], ["Y", "4c", 0.2716, 0.25, 0.9565], ["S", "4c", 0.0127, 0.25, 0.3961], ["S", "4c", 0.1517, 0.25, 0.7851], ["S", "4c", 0.372, 0.25, 0.5599]], "relaxed_in": "r²SCAN", "starting_structure": "a calculated one from the Alexandria database"}, "ground_state": {"method": "r²SCAN", "program": "dft", "energy_above_hull_meV_per_atom": 8, "magnetic_order": "none"}, "notes_on_the_results": {"notes": ["Every transition is moved up by 0.43 eV, which makes the least direct gap 1.63 eV, as in HSE06. That is also its band gap, to within 0.02 eV.", "The transition across r²SCAN's least direct gap, at Γ, is forbidden or nearly so: its Kane energy 2|p|²/m is under 0.01 eV. The first transition at that point whose mean Kane energy is 1 eV or more lies 1.71 eV higher.", "Direct absorption that is under 1 per μm, but can still matter in a thick piece, begins at the least direct gap of 1.63 eV.", "Some polarisation reaches 1 per μm at 2.04 eV, and at 2.68 eV all of them do, a spread of 0.64 eV. By axis, it is first reached at 2.44 eV along a, 2.68 eV along b and 2.04 eV along c. In between, the strongest absorption falls back to 1.3 per μm, at 2.26 eV.", "Up to 9 eV, the mean ε₂, smoothed, has a peak of 10 at 6.2 eV.", "Light of 589 nm lies above the direct gap, so the index there is the real part of a complex one, which we haven't tested and which can change fast with the wavelength. The mean index rises by 0.1793 from 656 to 486 nm, for an Abbe number of 10.1, which doesn't count, since the crystal absorbs at or near those wavelengths.", "Sunlight (AM1.5G) offers 24.7 mA/cm² above the band gap of 1.62 eV, of which a film 500 nm thick on a mirror, with no reflection at its front, absorbs 9.7. With only the radiative loss of a perfect absorber with that gap, a film's efficiency would be 11.7%.", "The remaining notes are on the crystal's structure and ground state.", "The crystal lies 8 meV per atom above another structure of this formula, one from the Materials Project in space group P2_1/m."]}, "run_times": {"this_property": ["HSE06 single point with band energies (20 atoms, 32 k-points, bands at 3 k-points): 35 s on 32 vCPUs (AMD EPYC).", "r²SCAN single point with independent-particle optics, 2 runs (20 atoms, 36 k-points): 31 s (1 k-point for the optics, 98 empty bands) and 12 min (155 empty bands) on 4 vCPUs (AMD EPYC).", "Together these used 68 vCPU-minutes."]}}